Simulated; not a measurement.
{"subject": "Diffusion of Au along the coincidence interface of Cu(111) with Ti-terminated TiN(111)", "series": ["Solutes and the host's own atoms diffusing along the coincidence interface of Cu(111) with Ti-terminated TiN(111), in which the moving element changes", "Diffusion of Au along interfaces of Cu (fcc), in which the liner or cap changes"], "method": "Plane-wave PAW r²SCAN, at a cutoff of 510 eV, with no spin–orbit coupling, zero-point energy, tunnelling or entropy. The periodic cell has 147 sites and one defect, 8.8 Å from its images. Its size is fixed, as are the atoms at its second interface, 14.7 Å away through the Cu and 9.6 Å on the other side. The perfect crystal's cell has 108 sites, and meshes that are about as dense. A learned potential proposed the defect's forms and the hops between them, some of several atoms at once, from 4.5 Å into the Cu, where heights are negative, to 1.0 Å beyond the interface. The guest wasn't tried on the sites of the TiN or inside that, where it may lie lower. An optimiser of ours then relaxed on r²SCAN's forces the forms that might be lowest, and the forms and saddles of the lowest routes, aiming at 0.03 eV/Å, on 6 k-points and with a Gaussian smearing of 0.25 eV. Those runs had no spin. Hops in which atoms pass from site to site in a ring round the cell were left out. Each relaxed hop was traced from end to end, in steps that move no atom by more than about 1 Å, so a short one may have no points but its ends and its top. No frequencies were calculated. Each energy is a single point on 35 k-points, with a search for lower electronic states, extrapolated from a smearing of 0.15 eV. There the program solves a few k-points and interpolates to the rest, and the search's trials take a coarser mesh. The other methods are such single points on r²SCAN's deciding structures, on 35 k-points, scaled to their own volume of Cu: PBEsol (480 eV, lengths × 0.9964) and RPBE (480 eV, lengths × 1.0269). Lengths, charges and moments are r²SCAN's. A route is a chain of hops that carries Au on without end, at least partly along the named direction, and its migration barrier is its highest point over that defect's lowest form. A guest and its vacancy or extra atom travel together, within about half the cell's width, so routes on which they part are left out. Each activation energy counts from the lowest state in its own cell, so where the interface binds the mover it can have a higher one than the crystal and still carry more. An activation energy adds the cost of forming that defect from the lowest state of Au in the same cell, with the host's atoms taken from or given to the perfect crystal.", "known_errors": "In random cases without a gap, a second search, twice as hard and on another potential, changed the easiest direction's value by 0.03 eV on average (2% of the mean value), and by over 0.1 eV in 4 of 32, and the other direction's by 0.02 eV on average (1% of the mean value), and by over 0.1 eV in 3 of 32. In tests, mostly of metals' grain boundaries, a new search in a cell of about twice the area changed the easiest direction's value by 0.15 eV on average (8% of the mean value), and by over 0.1 eV in 7 of 12, and the other direction's by 0.13 eV on average (6% of the mean value), and by over 0.1 eV in 3 of 11. One ordered boundary or interface at 0 K isn't a real one, which is more disordered and has many routes.", "lab_check": "This sort missed its lab check, of activation energies along wires' interfaces. Differences between liners or caps were off by 0.39 eV, or 128% of their measured size. Real liners and caps are often amorphous, and ours are crystals.", "clean_interface": {"method": "r²SCAN", "surface_cells_of_wire_and_partner": [4, 3], "angle_between_their_shortest_lattice_vectors_deg": 30.0, "wire_strain_percent": 0, "partner_principal_strains_percent": [-2.4, -2.4], "wire_thickness_A": 14.7, "partner_thickness_A": 9.6, "wire_atoms_in_a_full_layer": 12, "wire_atoms_added_at_the_interface": 0, "wires_outer_layers": [{"atoms": 12, "spacing_from_the_partners_first_layer_A": 2.27}], "pairs_across_the_interface": {"Cu-N": {"shortest_A": 3.52}, "Cu-Ti": {"shortest_A": 2.5, "within_3.5_A": {"pairs_per_nm2": 54.2, "mean_A": 2.87}}}, "work_of_separation_J_m2": 3.65, "work_of_parting_one_layer_within_the_wire_J_m2": 3.0, "found_by": "learned potentials' searches over translations and the number of the wire's atoms, with the lowest forms relaxed in r²SCAN. The orientation and termination were chosen, and the interface was kept sharp."}, "doubts": ["Some of these results are doubtful; see the notes after them."], "in_the_perfect_crystal": [{"defect": "Au on a site", "searched": {"PET-MAD": {"starts": 5, "forms": 1}, "r²SCAN": {"forms": 1}}, "forms": [{"form": "A", "Au": {"neighbours_A": {"Cu": [2.59, 2.59, 2.59, 2.6, 2.6, 2.6, 2.6, 2.6, 2.6, 2.6, 2.6, 2.6]}, "next_atom_beyond_those_A": 3.58, "Voronoi_volume_A3": 12.4, "from_the_nearest_Cu_site_A": 0.0, "Bader_charge_e": -0.59}, "over_the_lowest_form_eV": {"r²SCAN": 0.0}}], "lowest_form_over_the_lowest_state_of_Au_here_eV": {"r²SCAN": 0.0, "PBEsol": 0.0, "RPBE": 0.0}}, {"defect": "Au in place of Cu, with one Cu vacancy", "searched": {"PET-MAD": {"starts": 20, "forms": 8, "paths": 19}, "r²SCAN": {"forms": 2, "paths": 2, "further_tops_looked_at": 3}}, "forms": [{"form": "A", "Au": {"neighbours_A": {"Cu": [2.55, 2.55, 2.55, 2.55, 2.59, 2.59, 2.63, 2.63, 2.63, 2.63, 2.67]}, "next_atom_beyond_those_A": 3.47, "Voronoi_volume_A3": 13.5, "from_the_nearest_Cu_site_A": 0.12, "Bader_charge_e": -0.56}, "emptiest_Cu_site_before_it_was_emptied": {"neighbours_A": {"Cu": [2.53, 2.53, 2.53, 2.53, 2.53, 2.53, 2.53, 2.53, 2.53, 2.53, 2.53, 2.53]}, "next_atom_beyond_those_A": 3.58, "Voronoi_volume_A3": 11.4}, "nearest_atom_to_that_site_now_A": 2.41, "Au_to_that_A": 2.41, "over_the_lowest_form_eV": {"r²SCAN": 0.0}}, {"form": "B", "Au": {"neighbours_A": {"Cu": [2.58, 2.59, 2.59, 2.59, 2.59, 2.59, 2.59, 2.59, 2.6, 2.6, 2.6, 2.6]}, "next_atom_beyond_those_A": 3.58, "Voronoi_volume_A3": 12.3, "from_the_nearest_Cu_site_A": 0.02, "Bader_charge_e": -0.61}, "emptiest_Cu_site_before_it_was_emptied": {"neighbours_A": {"Cu": [2.53, 2.53, 2.53, 2.53, 2.53, 2.53, 2.53, 2.53, 2.53, 2.53, 2.53, 2.53]}, "next_atom_beyond_those_A": 3.58, "Voronoi_volume_A3": 11.4}, "nearest_atom_to_that_site_now_A": 2.49, "Au_to_that_A": 3.56, "over_the_lowest_form_eV": {"r²SCAN": 0.16}}], "lowest_form_over_the_lowest_state_of_Au_here_eV": {"r²SCAN": 0.99, "PBEsol": 1.1, "RPBE": 0.87}, "main_hops": [{"hop": 1, "between_forms": ["A", "B"], "atoms_that_move_A": [["Cu", 2.47]], "Cu_at_the_top": {"neighbours_A": {"Cu": [2.33, 2.33, 2.37, 2.37, 2.65, 2.69, 2.83], "Au": [2.7]}, "next_atom_beyond_those_A": 3.25, "Voronoi_volume_A3": 14.5, "Bader_charge_e": 0.12}, "top_over_its_two_ends_eV": {"r²SCAN": [0.81, 0.65]}, "top_over_the_lowest_form_eV": {"r²SCAN": 0.81}}, {"hop": 2, "between_forms": ["A", "A"], "atoms_that_move_A": [["Au", 2.3]], "Au_at_the_top": {"neighbours_A": {"Cu": [2.44, 2.44, 2.45, 2.45, 2.75, 2.75, 2.76, 2.76]}, "next_atom_beyond_those_A": 3.31, "Voronoi_volume_A3": 15.3, "Bader_charge_e": -0.45}, "top_over_its_two_ends_eV": {"r²SCAN": [0.81, 0.81]}, "top_over_the_lowest_form_eV": {"r²SCAN": 0.81}}], "lowest_route_in_any_direction": {"hops_in_a_repeat": 7, "repeat_A": 2.53, "highest_hop": 2, "migration_barrier_eV": {"r²SCAN": 0.81, "PBEsol": 0.83, "RPBE": 0.7}}}, {"defect": "Au as an interstitial, or on a site beside an interstitial Cu atom", "not_calculated": "The learned potential put this defect's forms, and any routes that it found, over 1 eV above another's."}], "at_the_interface": [{"defect": "Au on a site", "searched": {"PET-MAD": {"starts": 20, "forms": 4}, "r²SCAN": {"forms": 3}}, "forms": [{"form": "A", "Au": {"height_A": -1.09, "neighbours_A": {"Cu": [2.49, 2.6, 2.6, 2.61, 2.62, 2.62, 2.64, 2.7, 2.71], "Ti": [2.55, 3.01, 3.03]}, "next_atom_beyond_those_A": 3.45, "Voronoi_volume_A3": 13.5, "from_the_nearest_Cu_site_A": 0.13}, "over_the_lowest_form_eV": {"r²SCAN": 0.0}}, {"form": "B", "Au": {"height_A": -1.04, "neighbours_A": {"Cu": [2.52, 2.52, 2.52, 2.68, 2.68, 2.68, 2.68, 2.68, 2.68], "Ti": [2.77, 2.77, 2.77]}, "next_atom_beyond_those_A": 3.66, "Voronoi_volume_A3": 13.3, "from_the_nearest_Cu_site_A": 0.02, "Bader_charge_e": -1.08}, "over_the_lowest_form_eV": {"r²SCAN": 0.04}}], "lowest_form_over_the_lowest_state_of_Au_here_eV": {"r²SCAN": 0.0, "PBEsol": 0.0, "RPBE": 0.0}}, {"defect": "Au in place of Cu, with one Cu vacancy", "searched": {"PET-MAD": {"starts": 96, "forms": 69, "paths": 209}, "r²SCAN": {"forms": 14, "paths": 18, "further_tops_looked_at": 7}}, "forms": [{"form": "A", "Au": {"height_A": -1.05, "neighbours_A": {"Cu": [2.56, 2.57, 2.57, 2.59, 2.6, 2.66, 2.74, 2.82], "Ti": [2.68, 2.69, 3.06]}, "next_atom_beyond_those_A": 3.44, "Voronoi_volume_A3": 14.7, "from_the_nearest_Cu_site_A": 0.47, "Bader_charge_e": -1.04}, "emptiest_Cu_site_before_it_was_emptied": {"height_A": -1.16, "neighbours_A": {"Cu": [2.4, 2.49, 2.53, 2.53, 2.54, 2.54, 2.54, 2.59, 2.66], "Ti": [2.5]}, "next_atom_beyond_those_A": 3.12, "Voronoi_volume_A3": 12.5}, "nearest_atom_to_that_site_now_A": 1.93, "Au_to_that_A": 1.93, "over_the_lowest_form_eV": {"r²SCAN": 0.0}}, {"form": "B", "Au": {"height_A": -1.06, "neighbours_A": {"Cu": [2.54, 2.56, 2.56, 2.62, 2.65, 2.66, 2.71, 2.75], "Ti": [2.58, 2.8]}, "next_atom_beyond_those_A": 3.22, "Voronoi_volume_A3": 14.6, "from_the_nearest_Cu_site_A": 0.47, "Bader_charge_e": -1.0}, "emptiest_Cu_site_before_it_was_emptied": {"height_A": -1.16, "neighbours_A": {"Cu": [2.4, 2.49, 2.53, 2.53, 2.54, 2.54, 2.54, 2.59, 2.66], "Ti": [2.5]}, "next_atom_beyond_those_A": 3.12, "Voronoi_volume_A3": 12.5}, "nearest_atom_to_that_site_now_A": 2.05, "Au_to_that_A": 2.3, "over_the_lowest_form_eV": {"r²SCAN": 0.02}}, {"form": "C", "Au": {"height_A": -1.09, "neighbours_A": {"Cu": [2.5, 2.57, 2.59, 2.62, 2.63, 2.63, 2.69, 2.73], "Ti": [2.58, 2.84, 3.06]}, "next_atom_beyond_those_A": 3.42, "Voronoi_volume_A3": 14.3, "from_the_nearest_Cu_site_A": 0.36, "Bader_charge_e": -0.99}, "emptiest_Cu_site_before_it_was_emptied": {"height_A": -1.16, "neighbours_A": {"Cu": [2.4, 2.49, 2.53, 2.53, 2.54, 2.54, 2.54, 2.59, 2.66], "Ti": [2.5]}, "next_atom_beyond_those_A": 3.12, "Voronoi_volume_A3": 12.5}, "nearest_atom_to_that_site_now_A": 1.96, "Au_to_that_A": 2.75, "over_the_lowest_form_eV": {"r²SCAN": 0.09}}, {"form": "D", "Au": {"height_A": -1.09, "neighbours_A": {"Cu": [2.51, 2.58, 2.58, 2.62, 2.64, 2.64, 2.7, 2.73], "Ti": [2.58, 2.84, 3.06]}, "next_atom_beyond_those_A": 3.42, "Voronoi_volume_A3": 14.4, "from_the_nearest_Cu_site_A": 0.37, "Bader_charge_e": -0.99}, "emptiest_Cu_site_before_it_was_emptied": {"height_A": -1.16, "neighbours_A": {"Cu": [2.4, 2.49, 2.53, 2.53, 2.54, 2.54, 2.54, 2.59, 2.66], "Ti": [2.5]}, "next_atom_beyond_those_A": 3.12, "Voronoi_volume_A3": 12.5}, "nearest_atom_to_that_site_now_A": 1.96, "Au_to_that_A": 2.75, "over_the_lowest_form_eV": {"r²SCAN": 0.09}}, {"form": "E", "Au": {"height_A": -1.06, "neighbours_A": {"Cu": [2.56, 2.6, 2.6, 2.62, 2.62, 2.63, 2.68, 2.74, 2.76], "Ti": [2.58, 2.81]}, "next_atom_beyond_those_A": 3.15, "Voronoi_volume_A3": 13.7, "from_the_nearest_Cu_site_A": 0.43, "Bader_charge_e": -0.98}, "emptiest_Cu_site_before_it_was_emptied": {"height_A": -1.16, "neighbours_A": {"Cu": [2.4, 2.49, 2.53, 2.53, 2.54, 2.54, 2.54, 2.59, 2.66], "Ti": [2.5]}, "next_atom_beyond_those_A": 3.12, "Voronoi_volume_A3": 12.5}, "nearest_atom_to_that_site_now_A": 1.8, "Au_to_that_A": 3.8, "over_the_lowest_form_eV": {"r²SCAN": 0.13}}, {"form": "F", "Au": {"height_A": -1.13, "neighbours_A": {"Ti": [2.5], "Cu": [2.51, 2.57, 2.59, 2.6, 2.6, 2.65, 2.72, 2.74, 2.76]}, "next_atom_beyond_those_A": 3.18, "Voronoi_volume_A3": 13.7, "from_the_nearest_Cu_site_A": 0.13, "Bader_charge_e": -0.87}, "emptiest_Cu_site_before_it_was_emptied": {"height_A": -1.16, "neighbours_A": {"Cu": [2.4, 2.49, 2.53, 2.53, 2.54, 2.54, 2.54, 2.59, 2.66], "Ti": [2.5]}, "next_atom_beyond_those_A": 3.12, "Voronoi_volume_A3": 12.5}, "nearest_atom_to_that_site_now_A": 1.98, "Au_to_that_A": 4.99, "over_the_lowest_form_eV": {"r²SCAN": 0.3}}], "main_hops": [{"hop": 1, "between_forms": ["E", "B"], "atoms_that_move_A": [["Au", 1.9], ["Cu", 1.85], ["Cu", 0.85]], "Au_at_the_top": {"height_A": -1.08, "neighbours_A": {"Cu": [2.5, 2.53, 2.54, 2.64, 2.69, 2.83, 2.84, 2.89], "Ti": [2.56, 2.79]}, "next_atom_beyond_those_A": 3.29, "Voronoi_volume_A3": 14.9, "Bader_charge_e": -0.95}, "top_over_its_two_ends_eV": {"r²SCAN": [0.37, 0.48]}, "top_over_the_lowest_form_eV": {"r²SCAN": 0.5}}, {"hop": 2, "between_forms": ["A", "one that isn't listed"], "atoms_that_move_A": [["Cu", 1.8], ["Cu", 1.59], ["Cu", 1.27], ["Cu", 0.93], ["Cu", 0.88], ["Cu", 0.82]], "Cu_at_the_top": {"height_A": -1.1, "neighbours_A": {"Cu": [2.37, 2.5, 2.52, 2.57, 2.72, 2.89, 2.92], "Au": [2.56], "Ti": [2.6, 2.75]}, "next_atom_beyond_those_A": 3.11, "Voronoi_volume_A3": 14.2, "Bader_charge_e": -0.28}, "top_over_the_lowest_form_eV": {"r²SCAN": 0.55}}, {"hop": 3, "between_forms": ["one that isn't listed", "A"], "atoms_that_move_A": [["Cu", 2.47], ["Cu", 2.41]], "Cu_at_the_top": {"height_A": -1.1, "neighbours_A": {"Cu": [2.32, 2.34, 2.38, 2.43, 2.65, 2.68], "Ti": [2.5, 2.84]}, "next_atom_beyond_those_A": 3.15, "Voronoi_volume_A3": 13.6, "Bader_charge_e": -0.32}, "top_over_the_lowest_form_eV": {"r²SCAN": 0.6}}, {"hop": 4, "between_forms": ["one that isn't listed", "F"], "atoms_that_move_A": [["Cu", 1.19], ["Cu", 0.95], ["Cu", 0.8]], "Cu_at_the_top": {"height_A": -1.03, "neighbours_A": {"Cu": [2.34, 2.37, 2.42, 2.5, 2.54, 2.71, 2.81], "Ti": [2.6, 2.72]}, "next_atom_beyond_those_A": 3.02, "Voronoi_volume_A3": 13.6, "Bader_charge_e": -0.35}, "top_over_the_lowest_form_eV": {"r²SCAN": 0.62}}, {"hop": 5, "between_forms": ["F", "B"], "atoms_that_move_A": [["Cu", 2.52]], "Cu_at_the_top": {"height_A": -1.06, "neighbours_A": {"Cu": [2.29, 2.37, 2.41, 2.69, 2.7], "Ti": [2.6, 2.65]}, "next_atom_beyond_those_A": 3.04, "Voronoi_volume_A3": 15.1, "Bader_charge_e": -0.39}, "top_over_its_two_ends_eV": {"r²SCAN": [0.32, 0.6]}, "top_over_the_lowest_form_eV": {"r²SCAN": 0.62}}], "lowest_route_along_[-101]": {"hops_in_a_repeat": 11, "repeat_A": {"[-101]": 2.53, "[1-21]": 4.38}, "highest_hop": 5, "migration_barrier_eV": {"r²SCAN": 0.62, "PBEsol": 0.64, "RPBE": 0.5}}, "lowest_route_along_[1-21]": {"hops_in_a_repeat": 11, "repeat_A": {"[-101]": 2.53, "[1-21]": 4.38}, "highest_hop": 5, "migration_barrier_eV": {"r²SCAN": 0.62, "PBEsol": 0.64, "RPBE": 0.5}}}, {"defect": "Au as an interstitial, or on a site beside an interstitial Cu atom", "searched": {"PET-MAD": {"starts": 116, "forms": 31, "paths": 182}, "r²SCAN": {"forms": 1, "further_tops_looked_at": 5}}, "forms": [{"form": "A", "Au": {"height_A": -0.93, "neighbours_A": {"Cu": [2.43, 2.43, 2.54, 2.57, 2.66, 2.7, 2.71, 2.87], "Ti": [2.53, 2.85, 2.88]}, "next_atom_beyond_those_A": 3.06, "Voronoi_volume_A3": 13.4, "from_the_nearest_Cu_site_A": 0.35, "Bader_charge_e": -0.99}, "Cu_atom_farthest_off_a_site": {"height_A": -3.92, "neighbours_A": {"Cu": [2.12, 2.22, 2.23, 2.24, 2.27, 2.5, 2.53, 2.58, 2.63, 2.68]}, "next_atom_beyond_those_A": 3.45, "Voronoi_volume_A3": 10.1, "from_the_nearest_Cu_site_A": 1.12}, "Au_to_that_A": 3.71, "host_atoms_well_off_their_sites": 2, "over_the_lowest_form_eV": {"r²SCAN": 0.0}}], "main_hops": [], "lowest_route_along_[-101]": "None was finished.", "lowest_route_along_[1-21]": "None was finished."}], "result": {"in the perfect crystal": {"carried_in_r²SCAN_by": "Au in place of Cu, with one Cu vacancy", "activation_energy_eV": {"r²SCAN": 1.79, "PBEsol": 1.93, "RPBE": 1.57}}, "along [-101]": {"carried_in_r²SCAN_by": "Au in place of Cu, with one Cu vacancy", "activation_energy_eV": {"r²SCAN": 1.32, "PBEsol": 1.46, "RPBE": 1.21}}, "along [1-21]": {"carried_in_r²SCAN_by": "Au in place of Cu, with one Cu vacancy", "activation_energy_eV": {"r²SCAN": 1.32, "PBEsol": 1.46, "RPBE": 1.21}}, "segregation_energy_eV_negative_if_bound": {"r²SCAN": -0.22, "PBEsol": -0.25, "RPBE": -0.26}, "easiest_top_over_the_lowest_state_in_the_perfect_crystal_eV": {"r²SCAN": 1.1, "PBEsol": 1.22, "RPBE": 0.95}, "easiest_direction_less_the_perfect_crystal_eV": {"r²SCAN": -0.48, "PBEsol": -0.47, "RPBE": -0.36}, "agreement": "The methods agree on the sign. In r²SCAN, PBEsol and RPBE the activation energy is lower along the interface. They span 0.12 eV, or 25% of the largest.", "with_the_segregation_energy_counted": {"about": "That difference plus the segregation energy is the change in the activation energy of the flux of Au, while it's dilute and in equilibrium with the perfect crystal. A strongly bound one soon fills its sites, and then gains less.", "easiest_direction_less_the_perfect_crystal_eV": {"r²SCAN": -0.69, "PBEsol": -0.72, "RPBE": -0.62}, "agreement": "The methods agree on the sign. In r²SCAN, PBEsol and RPBE that flux has a lower activation energy along the interface. They span 0.10 eV, or 14% of the largest."}, "log10_rates": {"about": "The common logarithm of (kT/h) exp(−E/kT), per second, with that activation energy as E. The prefactor is assumed, and entropies and correlation are left out, so it may be off by a few powers of ten.", "at_100_C": {"easiest direction": {"r²SCAN": -4.9, "PBEsol": -6.8, "RPBE": -3.5, "spread": 3.3}, "perfect crystal": {"r²SCAN": -11.3, "PBEsol": -13.2, "RPBE": -8.3, "spread": 4.9}}, "at_400_C": {"easiest direction": {"r²SCAN": 3.3, "PBEsol": 2.2, "RPBE": 4.1, "spread": 1.9}, "perfect crystal": {"r²SCAN": -0.3, "PBEsol": -1.3, "RPBE": 1.4, "spread": 2.7}}}}, "structures": {"of": "Au in place of Cu, with one Cu vacancy, at the interface, relaxed in r²SCAN", "cell_A": [[7.5849, 4.3791, 0.0], [-7.5849, 4.3791, 0.0], [0.0, 0.0, 24.2582]], "interface_at_z_A": 12.13, "symbols": "N N N Ti Ti Ti N N N Ti Ti Ti N N N Ti Ti Ti Cu Cu Cu Cu Cu Cu Cu Cu Cu Cu Cu Cu Ti Ti Ti N N N Ti Ti Ti N N N Ti Ti Ti Ti Ti Ti N N N Ti Ti Ti N N N Ti Ti Ti Ti Ti Ti N N N Ti Ti Ti N N N Ti Ti Ti Cu Cu Cu Cu Cu Cu Cu Cu Cu Cu Cu Cu Cu Cu Cu Cu Cu Cu Cu Cu Cu Cu Cu Cu Cu Cu Cu Cu Cu Cu Cu Cu Cu Cu Cu Cu Cu Cu Cu Cu Cu Cu Cu Cu Cu Cu Cu Cu Cu Cu Cu Cu Cu Cu Cu Cu Cu Cu Cu Cu Cu Cu Cu Cu Cu Cu Cu Cu Cu Cu Au", "lowest_form_A": [[-1.7, 2.94, 19.38], [0.83, 1.48, 19.42], [3.36, 0.02, 19.42], [2.54, 1.51, 20.56], [-2.52, 4.37, 20.56], [-0.04, 2.94, 20.56], [-4.22, 7.32, 19.38], [-1.7, 5.86, 19.42], [0.83, 4.4, 19.42], [0.01, 5.89, 20.56], [-5.05, 8.75, 20.56], [-2.57, 7.32, 20.56], [0.83, 7.32, 19.38], [3.36, 5.86, 19.42], [5.89, 4.4, 19.42], [5.06, 5.89, 20.56], [0.01, 8.75, 20.56], [2.49, 7.32, 20.56], [0.97, 2.94, 22.84], [2.03, 0.63, 22.84], [4.56, 0.86, 22.84], [-1.7, 2.94, 22.77], [-1.56, 7.32, 22.84], [-0.5, 5.01, 22.84], [2.03, 5.24, 22.84], [-4.22, 7.32, 22.77], [3.5, 7.32, 22.84], [4.56, 5.01, 22.84], [7.08, 5.24, 22.84], [0.83, 7.32, 22.77], [2.52, 1.52, 13.27], [-2.53, 4.39, 13.27], [-0.01, 2.98, 13.31], [-0.86, 1.49, 14.4], [1.65, 0.05, 14.4], [1.67, 2.96, 14.45], [3.36, 0.03, 15.64], [-1.7, 2.96, 15.65], [0.82, 1.48, 15.63], [-0.01, 0.03, 16.91], [-0.01, 2.95, 16.91], [2.51, 1.49, 16.91], [1.67, 2.94, 18.19], [-0.85, 1.48, 18.18], [1.68, 0.03, 18.18], [-0.02, 5.92, 13.26], [-5.05, 8.76, 13.27], [-2.56, 7.34, 13.27], [-3.38, 5.86, 14.42], [-0.85, 4.43, 14.43], [-0.86, 7.36, 14.4], [0.83, 4.42, 15.65], [-4.22, 7.33, 15.65], [-1.7, 5.87, 15.64], [-2.54, 4.41, 16.91], [-2.54, 7.33, 16.91], [-0.01, 5.87, 16.91], [-0.86, 7.32, 18.18], [-3.38, 5.86, 18.19], [-0.85, 4.41, 18.19], [5.02, 5.89, 13.3], [-0.02, 8.81, 13.11], [2.48, 7.35, 13.27], [1.67, 5.87, 14.41], [4.2, 4.41, 14.44], [4.18, 7.34, 14.43], [5.9, 4.42, 15.63], [0.82, 7.34, 15.63], [3.35, 5.88, 15.65], [2.52, 4.41, 16.92], [2.51, 7.33, 16.91], [5.04, 5.87, 16.91], [4.2, 7.32, 18.18], [1.68, 5.86, 18.19], [4.21, 4.41, 18.19], [2.15, 2.14, 0.65], [3.39, -0.03, 0.66], [0.84, -0.04, 0.66], [-0.39, 2.18, 0.66], [3.42, 1.38, 2.72], [2.15, 3.57, 2.72], [-0.37, 3.58, 2.72], [0.89, 1.38, 2.72], [-0.34, 0.6, 4.79], [-1.6, 2.8, 4.78], [0.92, 2.8, 4.79], [2.18, 0.61, 4.8], [0.94, -0.16, 6.88], [-0.32, 2.02, 6.85], [2.2, 2.03, 6.86], [3.48, -0.17, 6.85], [-0.26, 3.44, 8.88], [0.96, 1.25, 8.98], [3.45, 1.26, 8.9], [2.24, 3.45, 8.92], [1.16, 2.64, 11.06], [2.24, 0.39, 11.02], [-0.38, 6.52, 0.65], [0.86, 4.35, 0.66], [-1.69, 4.34, 0.65], [-2.92, 6.56, 0.66], [0.9, 5.77, 2.72], [-0.38, 7.94, 2.72], [-2.9, 7.95, 2.72], [-1.64, 5.76, 2.71], [-2.87, 4.99, 4.77], [-4.14, 7.17, 4.79], [-1.61, 7.17, 4.78], [-0.34, 4.99, 4.78], [-1.57, 4.22, 6.83], [-2.86, 6.39, 6.84], [-0.32, 6.41, 6.84], [0.95, 4.22, 6.84], [-2.81, 7.79, 8.93], [-1.54, 5.64, 8.89], [0.96, 5.66, 8.89], [-0.28, 7.83, 8.95], [-1.42, 7.02, 11.02], [-0.24, 4.81, 10.98], [-2.85, 4.98, 10.9], [-4.05, 7.07, 11.06], [4.68, 6.52, 0.65], [5.92, 4.35, 0.66], [3.36, 4.34, 0.66], [2.14, 6.57, 0.66], [5.95, 5.76, 2.72], [4.68, 7.94, 2.72], [2.15, 7.96, 2.73], [3.42, 5.76, 2.71], [2.19, 4.99, 4.78], [0.92, 7.18, 4.79], [3.45, 7.18, 4.78], [4.71, 4.98, 4.78], [3.48, 4.21, 6.85], [2.22, 6.4, 6.84], [4.75, 6.4, 6.83], [6.0, 4.2, 6.86], [2.24, 7.81, 8.92], [3.53, 5.63, 8.89], [6.03, 5.59, 8.89], [4.78, 7.83, 8.88], [3.59, 7.03, 11.0], [4.79, 4.72, 11.04], [2.24, 4.97, 10.9], [1.0, 7.08, 11.05], [-1.44, 2.54, 11.08]], "top_of_the_easiest_route_A": [[-1.7, 2.94, 19.38], [0.83, 1.48, 19.42], [3.36, 0.02, 19.42], [2.54, 1.51, 20.56], [-2.52, 4.37, 20.56], [-0.04, 2.94, 20.56], [-4.22, 7.32, 19.38], [-1.7, 5.86, 19.42], [0.83, 4.4, 19.42], [0.01, 5.89, 20.56], [-5.05, 8.75, 20.56], [-2.57, 7.32, 20.56], [0.83, 7.32, 19.38], [3.36, 5.86, 19.42], [5.89, 4.4, 19.42], [5.06, 5.89, 20.56], [0.01, 8.75, 20.56], [2.49, 7.32, 20.56], [0.97, 2.94, 22.84], [2.03, 0.63, 22.84], [4.56, 0.86, 22.84], [-1.7, 2.94, 22.77], [-1.56, 7.32, 22.84], [-0.5, 5.01, 22.84], [2.03, 5.24, 22.84], [-4.22, 7.32, 22.77], [3.5, 7.32, 22.84], [4.56, 5.01, 22.84], [7.08, 5.24, 22.84], [0.83, 7.32, 22.77], [2.55, 1.5, 13.26], [-2.51, 4.37, 13.27], [-0.06, 2.98, 13.34], [-0.84, 1.48, 14.42], [1.69, 0.03, 14.42], [1.68, 2.94, 14.43], [3.37, 0.02, 15.63], [-1.7, 2.94, 15.66], [0.84, 1.48, 15.64], [-0.0, 0.02, 16.91], [-0.0, 2.94, 16.92], [2.53, 1.48, 16.91], [1.67, 2.94, 18.19], [-0.85, 1.47, 18.19], [1.68, 0.02, 18.18], [0.02, 5.89, 13.28], [-5.04, 8.75, 13.26], [-2.52, 7.31, 13.18], [-3.36, 5.86, 14.41], [-0.85, 4.43, 14.46], [-0.84, 7.34, 14.4], [0.85, 4.41, 15.66], [-4.21, 7.32, 15.64], [-1.69, 5.87, 15.64], [-2.54, 4.41, 16.91], [-2.53, 7.32, 16.91], [-0.0, 5.87, 16.91], [-0.86, 7.32, 18.18], [-3.38, 5.86, 18.18], [-0.85, 4.4, 18.19], [5.06, 5.86, 13.27], [0.03, 8.8, 13.22], [2.49, 7.31, 13.25], [1.69, 5.85, 14.42], [4.22, 4.38, 14.41], [4.2, 7.31, 14.42], [5.9, 4.4, 15.62], [0.85, 7.33, 15.64], [3.37, 5.86, 15.64], [2.53, 4.4, 16.91], [2.52, 7.32, 16.91], [5.05, 5.86, 16.91], [4.2, 7.32, 18.19], [1.68, 5.86, 18.19], [4.21, 4.4, 18.18], [2.1, 2.17, 0.65], [3.35, 0.0, 0.66], [0.79, -0.01, 0.65], [-0.44, 2.22, 0.66], [3.34, 1.45, 2.72], [2.06, 3.63, 2.72], [-0.47, 3.64, 2.72], [0.8, 1.44, 2.71], [-0.48, 0.71, 4.79], [-1.74, 2.9, 4.79], [0.78, 2.89, 4.78], [2.05, 0.7, 4.78], [0.78, -0.05, 6.81], [-0.5, 2.15, 6.86], [2.03, 2.15, 6.84], [3.3, -0.04, 6.85], [-0.51, 3.59, 8.91], [0.74, 1.35, 8.86], [3.26, 1.42, 8.92], [2.06, 3.62, 8.88], [1.95, 0.48, 10.99], [-1.38, -0.34, 11.06], [-1.79, 2.78, 11.09], [-0.43, 6.55, 0.65], [0.82, 4.38, 0.66], [-1.74, 4.38, 0.66], [-2.97, 6.6, 0.66], [0.81, 5.83, 2.71], [-0.47, 8.01, 2.72], [-2.99, 8.02, 2.73], [-1.73, 5.83, 2.72], [-3.0, 5.09, 4.79], [-4.27, 7.27, 4.78], [-1.75, 7.28, 4.79], [-0.48, 5.08, 4.77], [-1.75, 4.36, 6.86], [-3.03, 6.54, 6.87], [-0.5, 6.52, 6.83], [0.77, 4.34, 6.83], [-3.01, 8.0, 8.97], [-1.79, 5.83, 8.95], [0.71, 5.79, 8.88], [-0.48, 7.95, 8.87], [-0.71, 5.0, 11.02], [-3.14, 5.15, 10.99], [-4.19, 7.26, 11.06], [4.63, 6.55, 0.66], [5.87, 4.38, 0.66], [3.32, 4.37, 0.65], [2.09, 6.6, 0.66], [5.86, 5.83, 2.73], [4.59, 8.02, 2.73], [2.07, 8.02, 2.72], [3.33, 5.83, 2.71], [2.05, 5.08, 4.77], [0.78, 7.27, 4.77], [3.32, 7.27, 4.78], [4.58, 5.09, 4.8], [3.31, 4.34, 6.84], [2.03, 6.52, 6.82], [4.58, 6.54, 6.87], [5.83, 4.35, 6.87], [2.02, 7.95, 8.88], [3.26, 5.81, 8.88], [5.81, 5.76, 9.02], [4.6, 8.0, 8.92], [3.36, 7.3, 10.92], [4.19, 5.11, 11.03], [1.8, 5.17, 10.98], [0.67, 7.22, 11.04], [0.86, 2.72, 11.02]]}, "notes_on_the_results": {"doubts": ["For Au as an interstitial, or on a site beside an interstitial Cu atom, at the interface: in this narrow cell its displaced atoms can form a row that closes on its own image, which is no lone defect. Such forms were set aside, with the hops whose proposed paths pass them, though one such form lies 2.30 eV lower in r²SCAN, at the relaxations' settings. "]}, "run_times": ["search for forms and paths on the learned potential PET-MAD, 25 runs (107 to 148 atoms): 1 to 2,734 s each on 8 vCPUs (AMD EPYC, AMD EPYC 9755, Intel Xeon).", "search for forms and paths on the learned potential PET-MAD, 4 runs (146 to 148 atoms): 24 to 2,032 s each on 16 vCPUs (AMD EPYC, Intel Xeon).", "force constants on the learned potential PET-MAD, from which DFT's optimiser starts, 22 runs (146 to 148 atoms): 46 to 200 s each on 8 vCPUs (AMD EPYC, AMD EPYC 9755, Intel Xeon).", "r²SCAN relaxations of forms, paths and saddles in the DFT code, 28 runs (146 to 148 atoms): 11 to 157 s each on one H100.", "r²SCAN single point, with a search for lower electronic states, in the DFT code, 20 runs (107 to 148 atoms): 38 to 71 s each on one H100.", "PBEsol stresses of the perfect crystal, for its lattice, in the DFT code (1 atoms): 4 s on 16 vCPUs (AMD EPYC).", "PBEsol single point, with a search for lower electronic states, in the DFT code, 12 runs (107 to 148 atoms): 22 to 41 s each on one H100.", "RPBE stresses of the perfect crystal, for its lattice, in the DFT code (1 atoms): 5 s on 16 vCPUs (AMD EPYC).", "RPBE single point, with a search for lower electronic states, in the DFT code, 12 runs (107 to 148 atoms): 25 to 59 s each on one H100.", "r²SCAN single point, with a search for lower electronic states, in the DFT code (147 atoms): 46 s on one H200.", "PBEsol single point, with a search for lower electronic states, in the DFT code (147 atoms): 26 s on one H200.", "RPBE single point, with a search for lower electronic states, in the DFT code (147 atoms): 28 s on one H200.", "r²SCAN relaxations of forms, paths and saddles in the DFT code, 6 runs (107 to 108 atoms): 215 to 519 s each on 8 vCPUs (AMD EPYC 9755)."]}